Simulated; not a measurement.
{"formula": "TiTaMnCo", "space_group": "F-43m", "property": "orbital make-up of the electronic states", "method": {"name": "r²SCAN, with Löwdin's projections of the states", "program": "our DFT code", "known_error": "In our tests on 61 crystals, our DFT code and VASP agreed within 0.05 eV on a centre and 1 point on a share nine times in ten, but another choice of orbitals often changes a share by 10 to 60% of itself, and typically moves a centre by 0.1 eV, or by 0.3 for an early metal's d and 0.7 for a metal's p."}, "notes": ["Our DFT code projects the states on free atoms' orbitals, made orthogonal by Löwdin's method, and our own script averages over energy, so counts and shares are approximate.", "A shell's centre is the mean energy of the middle 80% of its filled states, over all its element's atoms, and its marks are the means around their 10% and 90% points. Its count includes its share of the bonds, so a formally empty shell has one too.", "Energies are from the Fermi level, and states are counted down to −12 eV, or −17 for Ti 3d and Ta 5d. A shell may have gaps between its marks, so its centre is a mean and needn't be a level. Weight in a distant band can pull a mark far out, and the centre too.", "Densities of states are of both spins, and are converged to about 5%, except beside narrow peaks and in dips. Those at the Fermi level are averaged over about 0.1 eV, so beside a steep edge they take in its tail.", "The rest of the states lies in shells that aren't named, such as most elements' outer s, or in no orbital, as between the atoms. Most metals' empty p shells aren't projected on, so their neighbours' counts and shares take in part of that weight.", "These states are calculated without spin–orbit coupling, which would split Ta 5d.", "The remaining notes are on the crystal's structure and ground state.", "r²SCAN puts the magnetic metals Cr, Fe and Co too low in energy beside many of their compounds, so one that has been made can seem unstable, most of all where that element is among its competing phases.", "r²SCAN can give a metal moments that are too large, or that the real one lacks, and can choose the wrong order."], "values": {"filled_shells": {"Ti 3d": {"electrons_per_atom": 2.9, "centre_eV": -2.16, "lower_mark_eV": -4.2, "upper_mark_eV": -0.7}, "Ta 5d": {"electrons_per_atom": 4.1, "centre_eV": -2.67, "lower_mark_eV": -4.3, "upper_mark_eV": -0.9}, "Mn 3d": {"electrons_per_atom": 6.0, "centre_eV": -1.6, "lower_mark_eV": -3.4, "upper_mark_eV": -0.8}, "Co 3d": {"electrons_per_atom": 7.8, "centre_eV": -2.55, "lower_mark_eV": -4.0, "upper_mark_eV": -1.0}}, "states_at_the_fermi_level_per_eV_per_atom": 0.5, "mean_states_per_eV_per_atom_in_ranges_from_the_fermi_level": {"−1.5 to 0 eV": 1.23, "−0.3 to 0 eV": 0.57, "0 to 0.3 eV": 0.47, "0 to 1.5 eV": 0.88}, "shares_at_the_fermi_level_percent": {"Ti 3d": 24, "Ta 5d": 23, "Mn 3d": 19, "Co 3d": 15, "the rest": 19}, "states_at_the_fermi_level_per_eV_per_atom_of_its_element": {"Ti 3d": 0.49, "Ta 5d": 0.46, "Mn 3d": 0.38, "Co 3d": 0.3}}, "structure": {"cell": {"a": 6.026}, "sites": [["Ti", "4a", 0, 0, 0], ["Ta", "4b", 0.5, 0.5, 0.5], ["Mn", "4c", 0.25, 0.25, 0.25], ["Co", "4d", 0.75, 0.75, 0.75]], "relaxed_in": "r²SCAN", "starting_structure": "a calculated one from the Alexandria database"}, "ground_state": {"method": "r²SCAN", "program": "our DFT code", "energy_above_hull_meV_per_atom": 54, "magnetic_order": "ferromagnetic"}, "notes_on_the_results": {"notes": ["Within 1.5 eV of the Fermi level the density of states, per eV and atom and averaged over about 0.1 eV, is highest (2.49) at +1.45 eV. Within 1.5 eV of the Fermi level it is lowest (0.32) at +0.75 eV."]}, "run_times": {"this_property": ["Our DFT code, r²SCAN single point with density of states (4 atoms, 10×10×10 k-mesh, 19×19×19 k-mesh for the density of states, spin-polarised): 76 s on 4 vCPUs (Intel Xeon)."]}}